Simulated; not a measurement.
{"formula": "HfIrBi", "space_group": "F-43m", "property": "Seebeck coefficient against doping and temperature", "of": {"carriers": "electrons"}, "method": {"name": "Boltzmann equation at a constant relaxation time, on r²SCAN's bands with spin–orbit coupling", "program": "The DFT code and BoltzTraP2 26.3.1", "known_error": "In our tests on six undoped semimetals at 300 K, it had the wrong sign in four, and missed the measured coefficients by 9 to 177 μV/K. In later tests with the DFT code on ScAs and WSi₂, whose bands overlap by over 1 eV, it had the right signs, and missed their small coefficients by up to 7 μV/K. In our tests on 18 doped crystals with gaps under 1 eV in r²SCAN, it missed 76 measured coefficients by 24 μV/K in the median, and nine in ten by under 100."}, "notes": ["BoltzTraP2 interpolated the bands from 87 k-points that symmetry leaves distinct, and misses further points near the edges by about 1 meV.", "The undoped values hang on the gap, and the coefficient above all on the assumption that electrons and holes have the same relaxation time.", "Each mass is that of one parabolic band with as many electrons and the same conductivity or Seebeck coefficient. Those are of the electrons alone, and count the undoped crystal's own among them.", "While one sign of carrier conducts, the coefficient depends on how the relaxation time changes with energy, and not on its length. The second set of values has scattering in proportion to the density of states, which in doped crystals missed measurements by more, nearly always falling short, and sometimes had the wrong sign.", "Doping only moves the Fermi level in the static crystal's bands, which is crude at 10²¹ per cm³. Phonon drag and polarons are left out, and whether the crystal can be so doped or so heated isn't calculated."], "caution": "Some of these results are doubtful; see the notes after them.", "structure": {"cell": {"a": 6.417}, "sites": [["Hf", "4a", 0, 0, 0], ["Ir", "4c", 0.25, 0.25, 0.25], ["Bi", "4b", 0.5, 0.5, 0.5]], "relaxed_in": "r²SCAN", "starting_structure": "a calculated one from the Alexandria database"}, "values": {"net_doping_per_cm3": [1e+18, 1e+19, 1e+20, 1e+21], "seebeck_coefficient_microvolt_per_K": {"300 K": [-47, -86, -34, null], "600 K": [-30, -68, -68, null], "900 K": [-20, -42, -93, null]}, "seebeck_coefficient_with_scattering_by_density_of_states_microvolt_per_K": {"300 K": [-79, -43, -6, null], "600 K": [-74, -63, -15, null], "900 K": [-69, -64, -29, null]}, "conductivity_over_relaxation_time_1e18_per_ohm_m_s": {"300 K": [0.8, 1.5, 8.7, null], "600 K": [2.1, 2.4, 8.5, null], "900 K": [3.8, 4.0, 8.4, null]}, "undoped_seebeck_coefficient_microvolt_per_K": {"300 K": -31, "600 K": -25, "900 K": -18}, "undoped_seebeck_coefficient_with_scattering_by_density_of_states_microvolt_per_K": {"300 K": -83, "600 K": -75, "900 K": -69}, "undoped_conductivity_over_relaxation_time_1e18_per_ohm_m_s": {"300 K": 0.78, "600 K": 2.1, "900 K": 3.8}, "undoped_carriers_of_each_sign_per_cm3": {"300 K": 3.7e+18, "600 K": 1.2e+19, "900 K": 2.7e+19}, "fermi_level_above_the_conduction_band_bottom_eV": {"300 K": [0.05, 0.1, 0.34, null], "600 K": [0.09, 0.11, 0.33, null], "900 K": [0.12, 0.14, 0.31, null]}, "conductivity_mass_in_electron_masses": {"300 K": [0.18, 0.2, 0.32, null], "600 K": [0.23, 0.24, 0.33, null], "900 K": [0.28, 0.28, 0.35, null]}, "seebeck_mass_in_electron_masses": {"300 K": [0.15, 0.16, 0.25, null], "600 K": [0.18, 0.19, 0.25, null], "900 K": [0.21, 0.22, 0.26, null]}, "highest_power_factor_over_relaxation_time_1e10_W_per_m_K2_s": {"300 K": 1.2, "600 K": 3.9, "900 K": 8.4}, "doping_at_that_power_factor_per_cm3": {"300 K": 2e+19, "600 K": 1e+20, "900 K": 3e+20}, "seebeck_coefficient_at_that_power_factor_microvolt_per_K": {"300 K": -73, "600 K": -67, "900 K": -70}, "gap_of_these_bands_eV": 0.0}, "ground_state": {"method": "r²SCAN", "program": "dft", "energy_above_hull_meV_per_atom": 0, "magnetic_order": "none"}, "notes_on_the_results": {"notes": ["The undoped crystal's own electrons and holes change the coefficient by 10 μV/K or more up to 10¹⁹ per cm³ at 300 K, up to 10¹⁹ at 600 K and up to 10¹⁹ at 900 K, and the second set's often at heavier doping and lower temperature too. Those values hang on the gap, and on giving electrons and holes the same relaxation time. HSE06 gives these bands no gap.", "The bands have next to no gap or overlap, against a gap or overlap of under 0.05 eV without spin–orbit coupling. A narrow gap or an overlap can change much with the method, and these results with it.", "Within 0.3 eV of their bottom, the conduction bands have minima at Γ (one valley).", "If the real crystal has a gap, even HSE06 may leave it too narrow or closed, since the structure was relaxed without one, which can move the bonds that set it.", "A null Seebeck coefficient at one doping is where the Fermi level would lie over 0.5 eV beyond the gap, which wasn't calculated.", "The highest power factor is sought among the dopings of 10¹⁷ to 10²¹ per cm³ that give the coefficient the carriers' own sign, and leave the Fermi level within 0.5 eV of the gap. At 900 K it is still rising at one of those limits. At 300, 600 and 900 K its coefficient is under 100 μV/K in size, so the carriers' own conduction of heat would leave a poor thermoelectric.", "The remaining notes are on the crystal's structure and ground state.", "The ground state's bands, in r²SCAN, touch or overlap only slightly, and that functional can close a real gap."]}, "run_times": {"this_property": ["r²SCAN+SOC single point with band energies, 4 runs (3 atoms, 9×9×9 k-mesh): from 16 s (bands at 47 k-points) to 20 s (bands at 28 k-points) on 4 vCPUs (Intel Xeon), summing to 71 s.", "BoltzTraP2, band interpolation and Boltzmann transport (3 atoms, 8 bands, 87 irreducible k-points): 11 s on 4 vCPUs (Intel Xeon).", "BoltzTraP2, band interpolation and search for valleys (3 atoms, 8 bands, 87 irreducible k-points): 9 s on 4 vCPUs (Intel Xeon).", "Together these used 6.1 vCPU-minutes."]}}